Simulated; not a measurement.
{"formula": "MoTe2", "space_group": "P2_1/m", "property": "vacancy", "of": {"defect": "Te vacancy", "site": ["Te", "2e", 0.5614, 0.25, 0.3976], "charge": 0}, "method": {"name": "r²SCAN+rVV10 supercell, relaxed in a fixed cell", "program": "dft", "known_error": "In 25 pure metals the vacancy's energy was 0.3 eV from the measured one on average and up to 1.1 eV off; no alloy or metallic compound was checked, and of magnetic compounds only two oxides, whose O vacancies were 0.3 and 0.9 eV too high."}, "notes": ["It is in a supercell of 48 atoms that repeats every 9.4 Å.", "In the compound the chemical potential of Te is at most its element's, and wherever it is lower, the vacancy costs less by as much.", "An element's sites are numbered in the order in which the structure lists them.", "The values leave out spin–orbit coupling."], "structure": {"cell": {"a": 6.321, "b": 3.493, "c": 14.178, "beta": 92.65}, "sites": [["Mo", "2e", 0.1791, 0.25, 0.4929], ["Mo", "2e", 0.6807, 0.25, 0.0074], ["Te", "2e", 0.0838, 0.25, 0.1022], ["Te", "2e", 0.4078, 0.25, 0.8549], ["Te", "2e", 0.5614, 0.25, 0.3976], ["Te", "2e", 0.9356, 0.25, 0.645]], "relaxed_in": "r²SCAN+rVV10", "starting_structure": "a calculated one from the Materials Project"}, "values": {"formation_energy_with_its_atom_put_in_its_element_eV": 1.95, "the_same_with_no_atom_moved_eV": 2.31, "element_as": "trigonal Te (space group P3_121)", "change_of_net_moment_muB": 0.0}, "ground_state": {"method": "r²SCAN+rVV10", "program": "dft", "energy_above_hull_meV_per_atom": 15, "magnetic_order": "none"}, "notes_on_the_results": {"notes": ["Of the sites that DFT relaxed, the cheapest is Te3.", "Relaxing moves the nearest atoms: 3 Mo by 0.02 to 0.16 Å outwards.", "A learned potential (PET-OMat) gave DFT its first guesses. It also pushed the atoms around this vacancy to look for other minima, and the lowest that it reached in that way led DFT to the same energy as another starting structure. Also relaxed: Te1 from its first guess, 0.02 eV higher (its largest move is Mo's 0.15 Å); Te4, 0.98 eV higher (its largest move is Mo's 0.29 Å); Te2, 0.99 eV higher (its largest move is Mo's 0.37 Å); Te1 from a pushed guess, 1.13 eV higher. Part of that comparison is only on the relaxation's coarser k-points.", "The remaining notes are on the crystal's structure and ground state.", "The crystal lies 15 meV per atom above another structure of this formula, a measured one (COD 9009147) in space group P6_3/mmc."]}, "run_times": {"this_property": ["The learned potential PET-OMat, relaxations of a supercell with a vacancy (47 atoms, 4 defect positions): 71 s on 16 vCPUs (Intel Xeon).", "r²SCAN+rVV10 relaxation in a fixed cell, 8 runs (16 k-points): from 49 s (47 atoms, 5 steps) to 3.7 min (47 atoms, 15 steps) on 16 vCPUs (AMD EPYC), summing to 13 min.", "r²SCAN+rVV10 single point, 21 runs: from 21 s (12 atoms, 480 k-points) to 2.1 min (47 atoms, 120 k-points) on 16 vCPUs (AMD EPYC), summing to 25 min.", "r²SCAN+rVV10 single point (12 atoms, 64 k-points): 17 s on 4 vCPUs (AMD EPYC).", "Together these used 10 vCPU-hours.", "Its runs, timed or not, include those on the perfect crystal, but not any shared ones behind its element's energy."]}}